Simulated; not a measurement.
{"formula": "GaAl3O6", "space_group": "P-1", "property": "vacancy", "of": {"defect": "Ga vacancy", "ends_as": "Al on Ga's site, 3.5 Å from a vacancy of Al", "charge": 0}, "method": {"name": "r²SCAN supercell, relaxed in a fixed cell", "program": "dft", "known_error": "In 25 pure metals the vacancy's energy was 0.3 eV from the measured one on average and up to 1.1 eV off, and five vacancies other than O's in compounds with a gap were 0.2 to 1.1 eV too low; no alloy or metallic compound was checked, and of magnetic compounds only two oxides, whose O vacancies were 0.3 and 0.9 eV too high."}, "notes": ["It is in a supercell of 120 atoms that repeats every 10.2 Å.", "In the compound the chemical potential of Ga is at most its element's, and wherever it is lower, the vacancy costs less by as much.", "Only the neutral defect was calculated, though in a crystal with a gap a charged one may cost less.", "The remaining notes are on the crystal's structure and ground state.", "The gap in r²SCAN is typically 20 to 30% too narrow, by our tests."], "caution": "Some of these results are doubtful; see the notes after them.", "structure": {"cell": {"a": 5.67, "b": 5.864, "c": 6.13, "alpha": 76.17, "beta": 76.28, "gamma": 89.99}, "sites": [["Ga", "2i", 0.2041, 0.2051, 0.181], ["Al", "2i", 0.2035, 0.7043, 0.1822], ["Al", "2i", 0.3173, 0.0799, 0.6822], ["Al", "2i", 0.3179, 0.579, 0.6813], ["O", "2i", 0.1093, 0.3299, 0.6803], ["O", "2i", 0.1165, 0.8329, 0.6678], ["O", "2i", 0.2577, 0.5078, 0.003], ["O", "2i", 0.2586, 0.9907, 0.0034], ["O", "2i", 0.433, 0.6613, 0.3453], ["O", "2i", 0.4389, 0.1643, 0.3518]], "relaxed_in": "r²SCAN", "starting_structure": "an ordered model of a disordered alloy, made by putting other elements into a structure from the Materials Project or the Crystallography Open Database and relaxing it with the learned potential PET-OMat"}, "values": {"formation_energy_with_its_atom_put_in_its_element_eV": 9.7, "the_same_with_no_atom_moved_eV": 10.35, "element_as": "α-Ga (space group Cmce)", "change_of_net_moment_muB": null}, "ground_state": {"method": "r²SCAN", "program": "dft", "energy_above_hull_meV_per_atom": 12, "magnetic_order": "none"}, "notes_on_the_results": {"notes": ["Relaxing moves the nearest atoms: 4 O by 0.06 Å inwards on average. One Al atom moves into the empty site and leaves its own, so the defect is an antisite, 3.5 Å from a vacancy of Al. The distances that shorten by 0.4 Å or more, to under 3.6 Å, are 3 Al–O from 3.34 to 1.77 Å, 1 Al–O from 5.33 to 1.77 Å, 2 Al–Al from 4.59 to 2.93 Å, 1 Al–Al from 5.20 to 3.21 Å, 2 Al–Al from 6.46 to 3.25 Å, 1 Al–Al from 5.67 to 3.56 Å and 9 more, which may include new bonds.", "It has a moment of 3.00 μB. A state with another net moment lies within 0.01 eV of this one, so its moment is unsure. The crystal's gap in r²SCAN is 4.65 eV, and the vacancy leaves 3.0 empty states in it, about 1.0 eV above the valence band (from 0.9 to 1.3 eV in this cell). Its filled levels lie up to about 0.3 eV above the valence band.", "Many real oxides, nitrides and halides trap a hole on one or two anions beside a cation's vacancy, and a functional without exact exchange tends to spread it. So such a vacancy's empty levels may lie much deeper in the gap, and nothing here shows that it is a shallow acceptor.", "A learned potential (PET-OMat) gave DFT its first guess. It also pushed the atoms around this vacancy to look for other minima, and found five low ones. None of those led DFT to a clearly lower form. Four further starting structures for DFT had a new bond between two of the vacancy's anions. Those gave no clearly lower form. The potential also relaxed nearby atoms of other elements into the empty site. Only its lowest result was a further starting structure for DFT, with one Al moved in from 3.5 Å away, though the nearest Al lies at 2.9 Å. That led to the lowest form. No run began with a new bond between the anions around the site that the Al left, which might lower the form with the moved Al. A form with the site still empty could persist behind a barrier, which wasn't calculated. Such a search can miss a still lower form. Also relaxed: the same site from its first guess, 0.12 eV higher (its largest move is O's 0.14 Å and its highest filled level lies about 0.3 eV above the valence band); the same site from a pushed guess, 0.44 eV higher (its largest move is O's 1.08 Å, its shortest new contact is O–O at 1.34 Å and its highest filled level lies about 1.0 eV above the valence band); the same site from another pushed guess, 0.55 eV higher (its largest move is O's 1.06 Å, its shortest new contact is O–O at 1.34 Å and its highest filled level lies about 1.0 eV above the valence band); the same site from another pushed guess, 0.92 eV higher; the same site from another pushed guess, 1.02 eV higher; the same site from another pushed guess, 1.11 eV higher. Part of that comparison is only on the relaxation's coarser k-points."]}, "run_times": {"this_property": ["The learned potential PET-OMat, relaxations of a supercell with a vacancy (119 atoms, 1 defect position): 86 s on 16 vCPUs (Intel Xeon).", "r²SCAN relaxation in a fixed cell, 24 runs (8 k-points): from 42 s (120 atoms, 5 steps) to 5.4 min (119 atoms, spin-polarised, 3 steps) on 16 vCPUs, summing to 45 min.", "r²SCAN single point, 23 runs (119 atoms, spin-polarised): from 57 s to 2.5 min (both of those: 8 k-points) on 16 vCPUs, summing to 32 min.", "r²SCAN single point, 7 runs: from 10 s (20 atoms, 48 k-points) to 6.3 min (119 atoms, 8 k-points, spin-polarised) on 4 vCPUs (Intel Xeon), summing to 20 min.", "Together these used 22 vCPU-hours.", "Its runs, timed or not, include those on the perfect crystal, but not any shared ones behind its element's energy.", "Besides those, the learned potential PET-OMat, relaxations with an atom of another element moved into the empty site: 19 min on 16 vCPUs (AMD EPYC), for 64 vacancies at once."]}}